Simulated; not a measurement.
{"material": "amorphous SiO₂/largely crystalline HfO₂ with an oxide layer of 50% Bi and 50% La", "family": "dipole layers between amorphous silica and largely crystalline hafnia", "design": {"dopant": "La", "codopant": "Bi", "share": 50}, "added_cations_1e14_per_cm2": {"Bi": 3.63, "La": 3.63}, "method": "Learned potentials made this structure. NEP89 quenched the two films, and PET-MAD relaxed them, and then, with every mass set to 25 u, melted the middle of the stack at 5000 K, held it at 3200 K for 4.5 ps, cooled it to 1400 K in 9 ps and then to 100 K, and relaxed it. r²SCAN at 500 eV (PAW, Γ point, dipole correction) then relaxed it for up to 12 steps, towards 0.12 eV/Å. Atoms tagged 0 stayed where the potentials put them, and those tagged 2 moved as one body. The undoped stacks' and crystalline oxides' values were calculated beforehand in the DFT code, with the same PAW files. A threshold shift is the vacuum step of a blank, which is the same stack with a layer of HfO₂, less this stack's.", "check_against_measurements": "This method missed its check: for six elements, differences between mean shifts were 0.32 V off, where 0.25 was allowed and predicting no change gives 0.44. That supports a large change's direction, and not its size. The other quantities are unchecked. No measured shift was compared for Bi.", "limits": "There is no silicon channel, gate metal or fixed charge, and the layer was put at the interface by hand. The potentials have no explicit long-range electrostatics. PET-MAD's energies favour large dipoles more than r²SCAN's do, so it probably exaggerates differences between layers. The slab's free faces can set its gap. The melt's height is fixed by an assumed volume for each oxide, which the added thickness mostly repeats.", "note": "This is one small glass. Its step scatters from glass to glass by 0.6 to 1.2 V, depending on the layer, so only the mean of many is a prediction. A state's shares are as the DFT code divides it among the atoms, and another division would give other shares.", "zero_of_the_shifts": "The blank only adds HfO₂ to HfO₂, which should shift nothing, yet its vacuum step lies 0.26 ± 0.05 V from that of the stack with no layer, for an unknown cause. So the zero of these shifts is unsure by about that much, and those from the blank were mostly more negative than the measured ones.", "threshold_shift_of_all_cells_V": {"mean": -0.727, "standard_error": 0.077, "cells": 128, "mean_from_the_stack_with_no_layer": -0.463}, "r2SCAN": {"vacuum_step_hafnia_less_silica_eV": -1.187, "slab_gap_eV": 4.146, "highest_filled_state_shares": {"Si": 0.01, "O": 0.84, "Hf": 0.04, "La": 0.01, "Bi": 0.11}, "lowest_empty_state_shares": {"Si": 0.02, "O": 0.45, "Hf": 0.08, "La": 0.04, "Bi": 0.41}, "threshold_shift_V": -0.679, "largest_force_left_eV_per_angstrom": 0.101, "dopants": {"Bi": {"effective_coordination_number": 4.43, "oxygen_bond_angstrom": 2.257, "share_of_its_oxygens_on_Si": 0.48, "share_of_its_oxygens_on_Hf": 0.62}, "La": {"effective_coordination_number": 5.56, "oxygen_bond_angstrom": 2.437, "share_of_its_oxygens_on_Si": 0.74, "share_of_its_oxygens_on_Hf": 0.39}}, "Si_O_Si_bridges": 39, "oxygens_on_one_Si": 18, "O_O_bonds": 0}, "structure_from_the_learned_potentials": {"cell_angstrom": [10.5, 10.5, 30.0], "elements": "Si O O O O Si O Si O O O O O O O O Si O O O O Si Si O Si Si Si Si O O O O O O O O O Si O O O Si Si O O O Si O Si Si Si Si O O Si O O O O O O O Si Si O O Si Si O Si O O O O O O O Hf O O O O O O Hf Hf Hf Hf Hf Hf Hf O O Hf Hf Hf Hf Hf Hf Hf Hf Hf Hf O O O O O Hf O O O Hf O O Hf O O O O O O O O O O O O O Hf O O Hf O O O O O Hf O O O O O O O La La Bi O O O Bi O La O O O O O Bi Bi La O", "tags": "00000110011001011111111110001000100000011011111001110100100101001111111022111212111212111222212111111221221221112122111222122212221122221112211211111111111111111111", "positions_angstrom": [[9.438, 1.567, 7.555], [3.667, 6.087, 7.715], [10.252, 8.343, 5.935], [7.912, 2.169, 7.708], [0.241, 3.894, 8.836], [1.02, 9.598, 11.014], [9.343, 1.232, 16.077], [0.986, 3.529, 7.463], [6.335, 0.138, 7.47], [6.549, 5.817, 11.924], [4.363, 10.212, 10.937], [3.45, 8.221, 9.238], [4.907, 9.695, 5.578], [10.451, 0.219, 11.406], [9.073, 8.654, 8.434], [4.122, 2.406, 11.193], [3.898, 3.534, 12.334], [6.218, 1.097, 12.027], [0.891, 5.548, 10.883], [4.466, 7.641, 11.852], [2.179, 9.044, 12.048], [5.082, 6.252, 11.298], [1.963, 7.198, 15.814], [4.942, 3.359, 13.566], [10.22, 5.009, 9.966], [6.342, 1.71, 7.825], [2.511, 9.424, 8.648], [1.383, 8.343, 6.138], [10.315, 9.953, 14.365], [2.467, 2.821, 7.585], [5.47, 8.047, 7.518], [5.261, 2.635, 7.009], [0.348, 7.096, 15.391], [9.355, 0.16, 6.775], [1.267, 4.969, 6.789], [10.402, 2.577, 6.699], [9.43, 6.233, 9.175], [3.481, 10.419, 5.99], [10.253, 1.352, 8.949], [1.829, 10.268, 9.792], [5.322, 6.447, 9.701], [2.72, 5.62, 6.468], [7.241, 7.708, 16.295], [8.822, 4.833, 11.028], [5.8, 1.621, 9.402], [4.092, 5.022, 11.657], [0.805, 3.163, 12.856], [7.583, 8.795, 6.189], [6.082, 9.27, 6.654], [5.138, 1.169, 10.832], [3.863, 9.152, 12.115], [9.379, 7.739, 9.711], [2.229, 6.995, 5.704], [8.22, 1.099, 13.856], [9.071, 9.065, 6.846], [2.196, 9.582, 5.419], [0.107, 4.485, 13.424], [1.453, 8.596, 7.744], [3.56, 4.339, 5.802], [8.239, 7.587, 10.889], [3.37, 10.364, 7.63], [0.196, 8.267, 10.553], [4.518, 7.212, 8.527], [3.714, 2.834, 6.488], [0.517, 2.726, 11.298], [8.858, 6.416, 13.177], [9.753, 0.93, 14.471], [8.143, 6.189, 11.749], [8.549, 1.995, 10.902], [10.037, 1.599, 10.581], [2.415, 3.424, 12.976], [3.457, 1.497, 5.559], [0.338, 9.8, 22.554], [3.843, 2.026, 22.762], [2.151, 0.678, 20.693], [3.799, 0.878, 18.633], [5.712, 0.785, 20.32], [7.341, 0.554, 24.143], [0.285, 1.981, 13.827], [7.337, 9.8, 22.556], [3.776, 3.407, 18.858], [7.024, 6.282, 19.434], [2.114, 3.324, 20.918], [5.589, 6.961, 24.574], [5.585, 7.672, 19.0], [3.841, 0.552, 24.141], [5.61, 2.258, 18.784], [7.349, 10.096, 20.499], [8.992, 7.311, 19.343], [2.09, 8.391, 23.039], [9.09, 3.144, 23.058], [9.088, 4.518, 24.528], [2.091, 1.704, 24.578], [7.462, 4.603, 20.48], [5.59, 8.391, 23.038], [0.409, 9.979, 20.359], [2.146, 2.07, 19.218], [7.251, 1.768, 15.93], [2.057, 7.236, 19.131], [3.737, 4.638, 20.462], [3.85, 10.055, 20.344], [7.339, 5.81, 24.153], [3.839, 5.811, 24.152], [5.52, 8.701, 20.858], [9.089, 6.96, 24.574], [5.588, 9.765, 24.505], [9.133, 3.351, 20.824], [2.088, 4.518, 24.527], [5.591, 3.143, 23.059], [0.302, 8.606, 18.868], [0.196, 6.174, 18.956], [7.064, 1.069, 17.859], [0.339, 5.81, 24.151], [3.744, 8.749, 18.797], [3.838, 4.551, 22.573], [0.34, 0.554, 24.142], [3.055, 1.716, 15.835], [7.77, 9.001, 15.463], [0.641, 0.745, 18.656], [0.339, 4.552, 22.572], [5.589, 4.519, 24.527], [7.34, 4.553, 22.572], [2.093, 8.645, 20.832], [0.34, 2.029, 22.763], [9.092, 9.763, 24.506], [2.088, 6.96, 24.572], [7.067, 6.383, 15.377], [3.84, 7.274, 22.757], [0.339, 7.274, 22.755], [9.09, 8.39, 23.039], [5.805, 8.022, 17.02], [5.567, 3.663, 20.867], [2.092, 3.143, 23.058], [9.091, 1.703, 24.58], [7.339, 7.274, 22.756], [7.342, 2.029, 22.764], [2.044, 5.844, 20.616], [7.405, 8.825, 19.045], [0.311, 4.737, 20.405], [5.593, 1.703, 24.581], [2.091, 9.766, 24.507], [9.084, 5.859, 20.783], [9.154, 8.654, 20.934], [3.835, 9.799, 22.554], [2.335, 6.561, 17.259], [2.692, 6.573, 14.52], [3.937, 10.207, 16.293], [1.023, 6.602, 12.934], [8.905, 5.364, 15.179], [5.562, 2.748, 16.718], [8.556, 7.357, 17.269], [4.393, 9.59, 13.558], [3.932, 3.53, 15.602], [5.949, 0.557, 15.085], [7.43, 3.02, 12.535], [7.746, 3.498, 14.901], [7.251, 3.463, 18.88], [4.205, 6.263, 19.43], [2.116, 8.831, 16.06], [9.069, 0.624, 20.284], [9.28, 2.095, 18.689], [6.719, 9.864, 13.558], [10.152, 9.184, 16.47], [0.608, 3.42, 18.853]]}, "structure_after_r2SCAN": {"cell_angstrom": [10.5, 10.5, 30.0], "elements": "Si O O O O Si O Si O O O O O O O O Si O O O O Si Si O Si Si Si Si O O O O O O O O O Si O O O Si Si O O O Si O Si Si Si Si O O Si O O O O O O O Si Si O O Si Si O Si O O O O O O O Hf O O O O O O Hf Hf Hf Hf Hf Hf Hf O O Hf Hf Hf Hf Hf Hf Hf Hf Hf Hf O O O O O Hf O O O Hf O O Hf O O O O O O O O O O O O O Hf O O Hf O O O O O Hf O O O O O O O La La Bi O O O Bi O La O O O O O Bi Bi La O", "tags": "00000110011001011111111110001000100000011011111001110100100101001111111022111212111212111222212111111221221221112122111222122212221122221112211211111111111111111111", "positions_angstrom": [[9.438, 1.567, 7.555], [3.667, 6.087, 7.715], [10.252, 8.343, 5.935], [7.912, 2.169, 7.708], [0.241, 3.894, 8.836], [1.021, 9.597, 11.011], [9.608, 0.9, 15.758], [0.986, 3.529, 7.463], [6.335, 0.138, 7.47], [6.637, 5.896, 11.942], [4.351, 10.303, 10.894], [3.45, 8.221, 9.238], [4.907, 9.695, 5.578], [10.412, 0.198, 11.358], [9.073, 8.654, 8.434], [4.196, 2.509, 11.197], [3.984, 3.632, 12.349], [6.269, 1.139, 11.977], [0.964, 5.502, 10.766], [4.599, 7.76, 11.807], [2.231, 9.052, 11.997], [5.176, 6.333, 11.305], [2.425, 7.132, 15.483], [5.018, 3.415, 13.573], [10.217, 5.004, 9.935], [6.342, 1.71, 7.825], [2.511, 9.424, 8.648], [1.383, 8.343, 6.138], [10.593, 9.799, 13.908], [2.467, 2.821, 7.585], [5.47, 8.047, 7.518], [5.261, 2.635, 7.009], [0.803, 6.918, 15.139], [9.355, 0.16, 6.775], [1.267, 4.969, 6.789], [10.402, 2.577, 6.699], [9.43, 6.233, 9.175], [3.481, 10.419, 5.99], [10.253, 1.352, 8.949], [1.816, 10.274, 9.779], [5.358, 6.468, 9.692], [2.72, 5.62, 6.468], [7.563, 7.516, 15.828], [8.856, 4.851, 11.014], [5.806, 1.66, 9.385], [4.168, 5.12, 11.669], [0.913, 3.12, 12.762], [7.583, 8.795, 6.189], [6.082, 9.27, 6.654], [5.155, 1.238, 10.818], [3.903, 9.229, 12.073], [9.402, 7.743, 9.702], [2.229, 6.995, 5.704], [8.418, 0.954, 13.577], [9.071, 9.065, 6.846], [2.196, 9.582, 5.419], [0.105, 4.39, 13.298], [1.453, 8.596, 7.744], [3.56, 4.339, 5.802], [8.265, 7.628, 10.877], [3.37, 10.364, 7.63], [0.238, 8.243, 10.539], [4.518, 7.212, 8.527], [3.714, 2.834, 6.488], [0.641, 2.665, 11.218], [9.09, 6.435, 13.102], [9.966, 0.74, 14.128], [8.244, 6.236, 11.76], [8.607, 2.083, 10.854], [10.071, 1.604, 10.554], [2.474, 3.548, 12.919], [3.457, 1.497, 5.559], [0.837, 9.927, 22.014], [4.341, 2.153, 22.223], [2.617, 0.817, 20.072], [4.418, 1.002, 18.25], [6.169, 0.925, 20.048], [7.84, 0.681, 23.603], [0.526, 1.877, 13.711], [7.836, 9.926, 22.016], [4.308, 3.619, 18.306], [7.462, 6.405, 19.022], [2.61, 3.451, 20.339], [6.088, 7.087, 24.034], [6.041, 7.782, 18.526], [4.339, 0.679, 23.602], [6.084, 2.37, 18.525], [7.839, 10.25, 19.896], [9.443, 7.398, 18.882], [2.588, 8.518, 22.499], [9.589, 3.271, 22.519], [9.587, 4.645, 23.988], [2.59, 1.831, 24.038], [7.953, 4.706, 19.949], [6.089, 8.517, 22.499], [0.906, 10.123, 19.828], [2.643, 2.186, 18.46], [7.588, 1.595, 15.746], [2.537, 7.36, 18.659], [4.185, 4.773, 19.964], [4.328, 10.199, 19.877], [7.838, 5.937, 23.613], [4.338, 5.938, 23.613], [6.027, 8.841, 20.327], [9.588, 7.086, 24.034], [6.087, 9.892, 23.966], [9.639, 3.457, 20.286], [2.586, 4.645, 23.988], [6.09, 3.269, 22.52], [0.77, 8.71, 18.382], [0.674, 6.296, 18.445], [7.539, 1.051, 17.754], [0.838, 5.937, 23.612], [4.205, 8.915, 18.267], [4.336, 4.677, 22.034], [0.839, 0.681, 23.602], [3.085, 2.125, 16.279], [8.085, 8.743, 14.907], [1.104, 0.847, 18.085], [0.837, 4.679, 22.032], [6.088, 4.646, 23.987], [7.839, 4.679, 22.033], [2.593, 8.77, 20.323], [0.839, 2.156, 22.223], [9.591, 9.89, 23.967], [2.587, 7.087, 24.032], [7.338, 6.072, 15.13], [4.339, 7.401, 22.217], [0.837, 7.4, 22.215], [9.589, 8.516, 22.499], [6.168, 7.942, 16.545], [6.05, 3.747, 20.328], [2.59, 3.27, 22.519], [9.589, 1.829, 24.041], [7.838, 7.4, 22.216], [7.84, 2.155, 22.224], [2.503, 5.98, 20.13], [7.897, 8.911, 18.483], [0.812, 4.837, 19.866], [6.091, 1.83, 24.041], [2.59, 9.892, 23.967], [9.576, 5.95, 20.275], [9.609, 8.783, 20.404], [4.334, 9.926, 22.014], [2.921, 6.475, 16.876], [3.121, 6.571, 14.154], [4.126, 10.35, 16.007], [1.271, 6.527, 12.734], [9.266, 5.164, 15.059], [5.924, 2.624, 16.426], [8.91, 7.245, 16.806], [4.425, 9.718, 13.5], [4.285, 3.791, 15.754], [6.253, 0.356, 14.99], [7.48, 3.08, 12.474], [8.124, 3.297, 14.757], [7.735, 3.607, 18.327], [4.652, 6.436, 19.016], [2.467, 8.765, 15.777], [9.601, 0.758, 19.796], [9.805, 2.211, 18.19], [6.882, 9.798, 13.288], [10.473, 9.007, 16.023], [1.09, 3.558, 18.287]]}, "run_times": ["melt and quench of 2 cells with the learned potential PET-MAD, 64 runs (164 atoms): 2,328 to 7,603 s each on 4 vCPUs (AMD EPYC, Intel Xeon).", "r²SCAN relaxation, 128 runs (164 atoms): 131 to 1,027 s each on 16 vCPUs (AMD EPYC, Intel Xeon).", "HSE06 single point, 4 runs (164 atoms): 417 to 1,067 s each on 16 vCPUs (AMD EPYC, Intel Xeon)."]}